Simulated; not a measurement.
{"material": "amorphous Nb₂O₅", "defect": "interstitial B", "method": "These results are calculated by density functional theory, in the hybrid HSE06 unless a key names another functional. The film is modelled by 6 periodic cells, with no surface, which were chosen from 8 for a low energy and a wide gap. First the learned potential PET-MAD-S 1.6 quenched them from the melt at about 60 K/ps, with springs to keep hot anions from pairing. r²SCAN then aged each by keeping whichever of over 100 local disturbances lowered it, and r²SCAN+rVV10 relaxed it to zero stress. Plain r²SCAN then relaxed its atoms once more. Each site is a random hollow of a cell. The film only relaxes about the defect, and isn't melted or annealed with it, so an impurity that was there during growth may be bonded otherwise. The search can move the defect by a bond or more, and to another place at each charge. Our plane-wave PAW DFT code relaxed each charge at fixed volume and spin, first in r²SCAN (500 eV) from distorted starts and from the neighbouring charges' structures, and then in HSE06 (450 eV) from the best of those, at Γ. Spin–orbit coupling and zero-point motion are left out. Charged cells have Kumagai and Oba's correction, and vertical levels that of Gake et al., both in our own code, with the film's dielectric constants from perturbation theory in r²SCAN, at Γ in one to three of its cells.", "known_error": "In our tests, mostly on vacancies, H and main-group guests in oxides and nitrides, a site's thermodynamic level in HSE06 moved by 0.05 eV in VASP at the same structures (root mean square), by 0.2 in a cell four times as large, and by 0.2 with 60% more starts, which moved a mean of six sites by 0.1. Most hardly moved, and a few by 1 eV or more. Those starts moved HSE06's vertical levels by 0.4 eV, and formation energies in both HSE06 and r²SCAN by 0.2, apart from two sites in Si₃N₄. Where we compared them, HSE06's gaps of such cells lay from about 1.5 eV under measured ones (SiO₂ and AlN) to about 1 over (Nb₂O₅), so whether a level near an edge is in a real film's gap isn't settled.", "check_against_measurements": "In HSE06, eleven vertical levels in amorphous oxides were 0.9 eV from measured absorption, photoemission and detrapping energies (root mean square), which misses our bar of 0.6, though an absorption also has the attraction that these leave out. The error in a change was 1.2 eV, against 2.1 for predicting none. HSE06's thermodynamic levels in two silicate glasses failed against redox potentials in melts: under 80% of pairs were in order, and changes were worse than predicting none. A melt compensates each charge and these cells don't, and the errors follow the defect's charge, by about 1 eV for each unit.", "warnings": ["Some of these results are doubtful; see the notes after them."], "definitions": "A level is the Fermi level at which two relaxed charges are equal in energy, whatever barrier lies between them. A vertical level keeps the atoms of its first charge, and has no attraction between electron and hole. Each method's edges are its own highest filled and lowest empty levels of the same cell with nothing added. They can be tail states, and they and the film's own traps can lie on the miscoordinated atoms that a fast quench leaves. U is the level at which a charge gains an electron less that at which it loses one. It is given only at sites where every carrier is on or beside the defect, and the spin on the B changes in both steps with no bond between anions made or broken, so its mean needn't be the difference of the mean levels. A carrier counts as spread if under about half of it lies in a sphere of 15 atoms' volume. So small a cell can't hold a shallow, hydrogen-like state. A state with no unpaired electron is spin-restricted. Each method has its own state of each charge, which is the lowest that it found, except that one with a spread carrier has to be 0.7 eV lower to count, and one with a carrier trapped elsewhere 0.5 eV. Charges that weren't tried can be lower, as the film itself can trap further carriers. A bond is any contact within 0.45 Å of the covalent radii's sum that no third atom bridges at over 80°. Formation energies have the Fermi level at the method's own valence edge, and exchange atoms with α-rhombohedral B. They leave out what the glass itself gained, where undoing the defect shows a gain. If the B held all the change, its formal valence would be the charge. An atom's spin or share is that in its Voronoi cell.", "charges_tried": ["+3", "+2", "+1"], "site": "1 of 6", "place_angstrom": [2.36, 9.69, 6.61], "the_host_cells_atoms_by_number_of_bonds_in_r2scan": {"Nb": {"5": 5, "6": 20, "7": 5}, "O": {"2": 46, "3": 28, "4": 1}}, "structure_before_relaxing_made_from_the_r2scan_host": {"lattice_angstrom": [[11.512, -0.015, 0.574], [-0.01, 10.748, 0.64], [0.573, 0.649, 11.351]], "positions_angstrom": {"Nb1": [6.66, 9.51, 2.52], "Nb2": [5.42, 9.87, 7.7], "Nb3": [1.35, 2.4, 8.86], "Nb4": [9.35, 10.82, 0.12], "Nb5": [4.85, 7.41, 5.69], "Nb6": [8.28, 1.23, 5.79], "Nb7": [1.37, 9.52, 9.82], "Nb8": [2.93, 7.28, 12.13], "Nb9": [1.31, 6.14, 6.34], "Nb10": [6.07, 6.37, 10.17], "Nb11": [9.18, 4.32, 4.48], "Nb12": [0.21, 3.39, 5.44], "Nb13": [8.45, 7.42, 4.72], "Nb14": [11.64, 7.8, 3.93], "Nb15": [4.45, 2.54, 7.27], "Nb16": [4.84, 9.69, 11.32], "Nb17": [7.38, 2.85, 9.11], "Nb18": [4.88, 6.33, 2.7], "Nb19": [8.22, 8.67, 9.58], "Nb20": [0.41, 5.66, 10.1], "Nb21": [8.89, 1.68, 2.22], "Nb22": [4.58, 11.41, 5.07], "Nb23": [0.83, 11.32, 3.8], "Nb24": [3.16, 1.67, 0.41], "Nb25": [9.33, 5.88, 8.01], "Nb26": [3.36, 6.82, 8.75], "Nb27": [10.09, 7.29, 0.98], "Nb28": [10.92, 9.35, 7.28], "Nb29": [5.66, 3.29, 1.01], "Nb30": [5.6, 3.68, 4.57], "O31": [0.55, 2.57, 7.08], "O32": [9.12, 7.92, 11.44], "O33": [4.17, 7.73, 4.01], "O34": [11.04, 6.0, 12.29], "O35": [8.21, 5.82, 3.73], "O36": [5.47, 10.42, 3.51], "O37": [7.19, 9.56, 8.24], "O38": [9.99, 12.15, 1.37], "O39": [10.49, 0.82, -1.7], "O40": [3.96, 7.71, 1.37], "O41": [9.75, 2.8, 5.75], "O42": [4.13, 2.53, 5.24], "O43": [11.93, 7.79, 10.79], "O44": [4.77, 5.55, 8.98], "O45": [2.79, 2.76, 10.28], "O46": [1.93, 0.61, 9.08], "O47": [2.37, 6.08, 10.71], "O48": [7.7, 6.59, 9.14], "O49": [9.35, 10.58, 6.9], "O50": [2.84, 3.19, 7.82], "O51": [5.41, 2.15, 3.33], "O52": [1.75, 4.51, 5.46], "O53": [2.94, 11.13, 4.53], "O54": [3.98, 11.17, 11.95], "O55": [4.82, 10.13, 9.47], "O56": [0.87, 9.41, 3.04], "O57": [3.27, 6.6, 6.67], "O58": [9.48, 3.37, 2.92], "O59": [10.19, 8.12, 5.31], "O60": [9.85, 7.58, 2.89], "O61": [4.17, 11.39, 7.31], "O62": [8.54, 4.27, 8.42], "O63": [0.89, 2.18, 4.26], "O64": [4.3, 7.54, 10.4], "O65": [8.35, 1.92, 10.3], "O66": [7.4, 3.32, 4.95], "O67": [10.93, 4.8, 4.67], "O68": [11.14, 9.9, 11.85], "O69": [8.16, 10.55, 1.92], "O70": [0.44, 10.28, 5.51], "O71": [10.45, 5.92, 9.6], "O72": [6.74, 7.34, 5.71], "O73": [7.89, 1.93, 7.56], "O74": [4.99, 5.6, 4.65], "O75": [9.43, 8.01, 8.16], "O76": [6.58, 8.27, 10.51], "O77": [-0.81, 0.88, 2.57], "O78": [0.7, 6.99, 1.65], "O79": [1.66, 5.92, 8.36], "O80": [6.46, 0.56, 5.78], "O81": [6.72, 4.38, 10.44], "O82": [8.93, 10.21, 10.26], "O83": [5.55, 2.26, 8.82], "O84": [5.95, 6.1, 12.02], "O85": [4.77, 9.42, 5.85], "O86": [6.32, 7.53, 2.49], "O87": [0.52, 3.81, 9.87], "O88": [3.72, 3.36, 1.14], "O89": [3.06, 5.69, 2.24], "O90": [11.55, 9.89, 8.91], "O91": [4.96, 7.95, 7.81], "O92": [5.75, 4.5, 2.75], "O93": [1.84, 1.26, 1.68], "O94": [11.93, 7.75, 7.34], "O95": [2.58, 9.11, 11.28], "O96": [8.25, 1.01, 3.88], "O97": [8.87, 5.9, 6.17], "O98": [5.19, 1.59, 0.39], "O99": [5.5, 3.93, 6.63], "O100": [2.48, 8.59, 8.67], "O101": [11.13, 5.18, 7.26], "O102": [6.44, 10.24, 12.13], "O103": [7.82, 9.0, 4.05], "O104": [1.27, 6.96, 4.52], "O105": [7.43, 2.61, 1.48], "B106": [2.36, 9.69, 6.61]}}, "gap_in_hse06_ev": 4.23, "gap_in_r2scan_ev": 3.12, "levels": [{"charges": "+3/+2", "above_valence_edge_in_hse06_ev": 3.78, "below_conduction_edge_in_hse06_ev": 0.45, "above_valence_edge_in_r2scan_ev": 2.91, "notes_on_hse06": ["Here a carrier lies mainly on the film's atoms beyond the defect's first neighbours at charge +2, in a trap that the film has anyway or that the defect made."]}, {"charges": "+2/+1", "above_valence_edge_in_hse06_ev": 3.85, "below_conduction_edge_in_hse06_ev": 0.39, "notes_on_hse06": ["Here a carrier lies mainly on the film's atoms beyond the defect's first neighbours at charge +2 and +1, in a trap that the film has anyway or that the defect made."]}], "states_in_hse06": [{"charge": "+3", "unpaired_electrons": 0, "lowest_of_the_charges_tried_at_fermi_levels": "below 3.78 eV", "formation_energy_in_r2scan_ev": -8.83, "correction_included_in_hse06_ev": 0.33, "bonds_of_the_added_B": "O at 1.34, O at 1.38, O at 1.41 Å", "unpaired_electrons_tried_in_either_method": [0], "starts": {"HSE06": 1, "r²SCAN": 9}, "largest_force_ev_per_angstrom": 0.031, "relaxed_positions_of_atoms_that_moved_over_0.15_angstrom": {"Nb1": [6.4, 9.05, 2.66], "Nb2": [5.45, 9.64, 7.73], "Nb3": [1.33, 2.54, 8.71], "Nb5": [5.08, 7.1, 5.75], "Nb6": [8.43, 1.29, 6.0], "Nb7": [1.36, 9.67, 10.0], "Nb11": [9.02, 4.15, 4.35], "Nb12": [0.26, 3.43, 5.3], "Nb13": [8.61, 7.35, 4.75], "Nb15": [4.41, 3.99, 7.58], "Nb17": [7.26, 2.83, 9.22], "Nb18": [4.97, 6.22, 2.55], "Nb21": [8.53, 1.23, 2.34], "Nb22": [4.58, 11.12, 5.09], "Nb23": [0.72, 11.44, 3.46], "Nb24": [3.25, 1.55, 0.18], "Nb25": [9.28, 5.73, 8.06], "Nb26": [3.23, 6.98, 8.79], "Nb28": [11.02, 9.35, 7.41], "Nb29": [5.69, 3.3, 0.86], "Nb30": [5.47, 3.84, 4.71], "O33": [5.04, 7.76, 3.82], "O36": [5.28, 10.31, 3.55], "O37": [7.21, 9.38, 8.11], "O38": [9.67, 12.08, 1.45], "O39": [10.41, 0.97, -1.73], "O42": [4.24, 3.07, 5.94], "O44": [4.64, 5.44, 9.08], "O45": [2.94, 2.79, 10.13], "O46": [1.82, 0.71, 9.12], "O49": [9.55, 10.66, 6.96], "O50": [2.57, 3.76, 7.89], "O51": [5.06, 2.07, 3.91], "O53": [2.67, 11.02, 4.43], "O57": [3.24, 6.47, 6.78], "O58": [9.14, 3.14, 2.92], "O61": [3.15, 10.92, 6.63], "O62": [8.52, 4.1, 8.38], "O63": [0.77, 2.21, 4.04], "O66": [7.24, 3.47, 5.12], "O67": [10.78, 4.64, 4.64], "O69": [7.89, 10.37, 2.19], "O70": [0.83, 10.46, 5.74], "O72": [6.86, 7.27, 5.78], "O73": [7.67, 1.75, 7.64], "O74": [4.56, 5.6, 4.42], "O75": [9.61, 8.1, 8.24], "O77": [-1.05, 0.74, 2.54], "O79": [1.5, 6.15, 8.39], "O80": [5.86, 0.39, 5.94], "O81": [6.91, 4.53, 10.33], "O83": [5.46, 2.81, 8.45], "O84": [5.92, 5.98, 11.9], "O85": [4.7, 9.01, 5.96], "O86": [6.52, 7.24, 2.04], "O88": [3.94, 2.93, 1.38], "O89": [3.13, 5.55, 2.04], "O91": [5.07, 7.67, 7.97], "O93": [1.64, 1.3, 1.37], "O94": [12.09, 7.86, 7.24], "O96": [7.97, 0.95, 4.17], "O97": [8.93, 6.02, 6.27], "O98": [5.2, 1.85, -0.39], "O99": [5.55, 5.1, 6.52], "O103": [7.7, 8.77, 4.04], "O105": [7.07, 2.3, 1.62], "B106": [2.17, 10.77, 5.72]}}, {"charge": "+2", "unpaired_electrons": 1, "carriers": "some trapped elsewhere in the film", "lowest_of_the_charges_tried_at_fermi_levels": "above 3.78 eV and below 3.85 eV", "formation_energy_in_r2scan_ev": -5.92, "correction_included_in_hse06_ev": 0.2, "bonds_of_the_added_B": "O at 1.34, O at 1.38, O at 1.41 Å", "atoms_with_most_spin": [{"atom": "Nb3", "spin": 0.5, "from_the_added_atom_angstrom": 4.5, "bonds": "O at 1.93, O at 1.96, O at 1.97, O at 1.99, O at 2.09, O at 2.17 Å"}, {"atom": "Nb7", "spin": 0.1, "from_the_added_atom_angstrom": 4.5, "bonds": "O at 1.83, O at 1.91, O at 2.00, O at 2.06, O at 2.06, O at 2.11 Å"}], "other_minima": [{"uncorrected_energy_over_this_in_hse06_ev": 0.22, "unpaired_electrons": 1}], "unpaired_electrons_tried_in_either_method": [1], "starts": {"HSE06": 3, "r²SCAN": 15}, "largest_force_ev_per_angstrom": 0.021, "relaxed_positions_of_atoms_that_moved_over_0.15_angstrom": {"Nb1": [6.39, 9.07, 2.66], "Nb2": [5.46, 9.63, 7.74], "Nb3": [1.34, 2.55, 8.7], "Nb5": [5.08, 7.1, 5.75], "Nb6": [8.47, 1.33, 5.99], "Nb7": [1.35, 9.68, 10.03], "Nb10": [6.07, 6.4, 10.02], "Nb11": [9.04, 4.19, 4.35], "Nb12": [0.29, 3.45, 5.28], "Nb13": [8.61, 7.35, 4.76], "Nb15": [4.4, 3.97, 7.6], "Nb17": [7.25, 2.84, 9.22], "Nb18": [4.97, 6.22, 2.54], "Nb21": [8.53, 1.25, 2.34], "Nb22": [4.57, 11.14, 5.09], "Nb23": [0.72, 11.46, 3.43], "Nb24": [3.26, 1.58, 0.15], "Nb25": [9.27, 5.74, 8.06], "Nb26": [3.22, 6.99, 8.78], "Nb28": [11.03, 9.35, 7.4], "Nb29": [5.7, 3.32, 0.85], "Nb30": [5.47, 3.84, 4.72], "O31": [0.6, 2.57, 6.89], "O33": [5.04, 7.76, 3.83], "O36": [5.26, 10.31, 3.56], "O37": [7.22, 9.39, 8.1], "O38": [9.67, 12.07, 1.43], "O39": [10.43, 0.98, -1.76], "O42": [4.29, 3.03, 5.96], "O44": [4.65, 5.44, 9.08], "O45": [2.98, 2.83, 10.1], "O46": [1.81, 0.7, 9.16], "O48": [7.71, 6.6, 8.98], "O49": [9.56, 10.68, 6.96], "O50": [2.58, 3.83, 7.82], "O51": [5.05, 2.08, 3.89], "O52": [1.75, 4.57, 5.29], "O53": [2.65, 11.03, 4.41], "O58": [9.14, 3.15, 2.92], "O61": [3.13, 10.93, 6.61], "O62": [8.49, 4.12, 8.34], "O63": [0.78, 2.23, 4.0], "O66": [7.25, 3.5, 5.12], "O67": [10.79, 4.67, 4.59], "O69": [7.86, 10.39, 2.21], "O70": [0.81, 10.47, 5.73], "O72": [6.86, 7.26, 5.79], "O73": [7.68, 1.76, 7.62], "O74": [4.56, 5.59, 4.42], "O75": [9.61, 8.1, 8.23], "O77": [-1.05, 0.75, 2.53], "O79": [1.48, 6.17, 8.39], "O80": [5.84, 0.39, 5.94], "O81": [6.92, 4.54, 10.33], "O83": [5.46, 2.78, 8.47], "O84": [5.93, 6.0, 11.89], "O85": [4.68, 9.0, 5.98], "O86": [6.52, 7.25, 2.04], "O88": [3.94, 2.96, 1.36], "O89": [3.14, 5.57, 2.05], "O91": [5.09, 7.66, 7.99], "O93": [1.64, 1.32, 1.34], "O94": [12.09, 7.87, 7.23], "O96": [7.97, 0.97, 4.18], "O97": [8.96, 6.01, 6.23], "O98": [5.21, 1.86, -0.38], "O99": [5.53, 5.11, 6.51], "O103": [7.69, 8.78, 4.05], "O105": [7.08, 2.32, 1.61], "B106": [2.16, 10.78, 5.7]}}, {"charge": "+1", "unpaired_electrons": 2, "carriers": "some trapped elsewhere in the film", "lowest_of_the_charges_tried_at_fermi_levels": "above 3.85 eV", "correction_included_in_hse06_ev": 0.12, "bonds_of_the_added_B": "O at 1.34, O at 1.38, O at 1.41 Å", "atoms_with_most_spin": [{"atom": "Nb7", "spin": 0.7, "from_the_added_atom_angstrom": 4.4, "bonds": "O at 1.84, O at 2.00, O at 2.04, O at 2.06, O at 2.08, O at 2.32 Å"}, {"atom": "Nb3", "spin": 0.51, "from_the_added_atom_angstrom": 4.6, "bonds": "O at 1.94, O at 1.95, O at 1.97, O at 2.00, O at 2.09, O at 2.18 Å"}, {"atom": "Nb20", "spin": 0.11, "from_the_added_atom_angstrom": 6.9, "bonds": "O at 1.83, O at 1.87, O at 1.89, O at 2.07, O at 2.12, O at 2.17 Å"}, {"atom": "Nb28", "spin": 0.11, "from_the_added_atom_angstrom": 3.2, "bonds": "O at 1.76, O at 1.85, O at 2.02, O at 2.06, O at 2.06, O at 2.48 Å"}], "other_minima": [{"uncorrected_energy_over_this_in_hse06_ev": 0.07, "unpaired_electrons": 2}, {"uncorrected_energy_over_this_in_hse06_ev": 0.3, "unpaired_electrons": 0}], "unpaired_electrons_tried_in_either_method": [0, 2], "starts": {"HSE06": 3, "r²SCAN": 25}, "largest_force_ev_per_angstrom": 0.038, "relaxed_positions_of_atoms_that_moved_over_0.15_angstrom": {"Nb1": [6.37, 9.04, 2.65], "Nb2": [5.47, 9.59, 7.72], "Nb3": [1.32, 2.56, 8.71], "Nb5": [5.07, 7.07, 5.74], "Nb6": [8.45, 1.34, 5.98], "Nb7": [1.37, 9.69, 9.91], "Nb11": [9.04, 4.18, 4.34], "Nb12": [0.29, 3.45, 5.27], "Nb13": [8.6, 7.34, 4.74], "Nb15": [4.39, 3.96, 7.59], "Nb17": [7.24, 2.82, 9.22], "Nb18": [4.95, 6.19, 2.54], "Nb21": [8.52, 1.22, 2.34], "Nb22": [4.56, 11.11, 5.09], "Nb23": [0.7, 11.44, 3.44], "Nb24": [3.23, 1.57, 0.16], "Nb25": [9.27, 5.72, 8.05], "Nb26": [3.24, 6.96, 8.78], "Nb29": [5.69, 3.3, 0.86], "Nb30": [5.47, 3.82, 4.72], "O31": [0.59, 2.57, 6.88], "O33": [5.03, 7.74, 3.82], "O36": [5.25, 10.29, 3.56], "O37": [7.23, 9.37, 8.07], "O38": [9.65, 12.08, 1.43], "O39": [10.4, 0.98, -1.76], "O42": [4.27, 3.02, 5.95], "O44": [4.68, 5.41, 9.07], "O45": [2.96, 2.86, 10.12], "O46": [1.8, 0.73, 9.19], "O48": [7.71, 6.59, 8.97], "O49": [9.54, 10.69, 6.95], "O50": [2.58, 3.83, 7.83], "O51": [5.05, 2.05, 3.9], "O52": [1.75, 4.56, 5.28], "O53": [2.65, 11.02, 4.38], "O57": [3.25, 6.48, 6.76], "O58": [9.13, 3.14, 2.92], "O61": [3.09, 10.92, 6.59], "O62": [8.48, 4.1, 8.34], "O63": [0.77, 2.22, 3.98], "O66": [7.26, 3.46, 5.12], "O67": [10.79, 4.67, 4.58], "O69": [7.85, 10.37, 2.21], "O70": [0.79, 10.47, 5.65], "O72": [6.85, 7.24, 5.78], "O73": [7.66, 1.75, 7.61], "O74": [4.55, 5.56, 4.42], "O75": [9.61, 8.08, 8.21], "O77": [-1.07, 0.73, 2.53], "O79": [1.48, 6.18, 8.38], "O80": [5.81, 0.37, 5.94], "O81": [6.93, 4.52, 10.34], "O83": [5.45, 2.76, 8.47], "O84": [5.96, 5.97, 11.91], "O85": [4.67, 8.98, 5.96], "O86": [6.52, 7.24, 2.04], "O88": [3.93, 2.94, 1.37], "O89": [3.15, 5.6, 2.05], "O91": [5.11, 7.63, 7.94], "O93": [1.62, 1.3, 1.34], "O94": [12.1, 7.87, 7.22], "O95": [2.77, 9.13, 11.34], "O96": [7.95, 0.96, 4.18], "O98": [5.2, 1.86, -0.39], "O99": [5.54, 5.07, 6.5], "O100": [2.61, 8.65, 8.73], "O103": [7.68, 8.77, 4.06], "O105": [7.07, 2.3, 1.61], "B106": [2.13, 10.77, 5.66]}}], "notes_on_the_results": {"warnings": ["A later check found that this learned potential's quench tends to leave Nb₂O₅ too open. We haven't tested how that affects the defects."]}}